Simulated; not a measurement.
{"formula": "Ag2O", "space_group": "Pn-3m", "property": "point defect", "of": {"defect": "interstitial Li"}, "method": {"name": "DD-RSH-CAM supercell at one k-point, with the atoms held where r²SCAN left them after a search in PBEsol, and corrected for its size", "program": "VASP 6.6.1, with our DFT code for the band gap and the permittivities, and pydefect 0.10.1 for the correction", "known_error": "This sort of defect wasn't checked systematically, but donors' levels deeper than 0.1 eV were 0.4 eV from measured ones on average, and anion vacancies' 0.2 eV."}, "notes": ["Those differ slightly, which adds to the error of any difference between the runs, and can by itself fail a check.", "VASP then ran DD-RSH-CAM on four of the defect's structures and on the perfect cell, with the atoms held. Those are the states that were stable in r²SCAN or might become so, and the hybrid hasn't tested any other charge. The valence-band top is the perfect cell's highest level, moved by r²SCAN's step from its k-point to the true top, and the gap of 1.5 eV is DD-RSH-CAM's by our DFT code. DD-RSH-CAM's share of exact exchange falls from 100% at short range to 16% at long range, which is the inverse of the crystal's electronic permittivity, and is half way between at 0.4 Å.", "The remaining notes are on the crystal's structure and ground state.", "r²SCAN puts Cu's and Ag's filled d levels too high, so such a compound's gap is typically 0.8 to 1.5 eV too narrow, and can close."], "caution": "Some of these results are doubtful; see the notes after them.", "structure": {"origin_choice": 2, "cell": {"a": 4.757}, "sites": [["Ag", "4b", 0, 0, 0], ["O", "2a", 0.25, 0.25, 0.25]], "relaxed_in": "r²SCAN", "starting_structure": "a measured one from the Crystallography Open Database"}, "values": {"stable_charges": null, "transition_levels": null}, "ground_state": {"method": "r²SCAN", "program": "our DFT code", "energy_above_hull_meV_per_atom": 0, "magnetic_order": "none"}, "notes_on_the_results": {"notes": ["Charges from +1 to −1 were calculated, in a supercell of 48 atoms whose images lie 9.5 Å apart. There, at one mean-value k-point, away from Γ, VASP relaxed seven defect structures with PBEsol, and then, with r²SCAN, the best at each charge that the defect held. A relaxation stops, often at its first step in the second functional, once it is predicted to gain under 4 meV more in the first or 8 meV in the second, and that gain is counted. One that runs out of steps may have up to 50 meV left. The size correction (after Kumagai and Oba) uses a static permittivity of 6.9, from our DFT code's perturbation theory with r²SCAN. That functional gives this crystal a direct gap of only 0.24 eV, so the permittivity is a rough one, from a coarse k-mesh that avoids the points of high symmetry.", "Its levels in DD-RSH-CAM aren't settled, since at a charge of 0 a carrier has a wide orbital, which in so small a cell gains up to 0.3 eV too much by exchange with itself.", "Counting from the valence-band top, the study from r²SCAN's energies, in HSE06's gap of 1.1 eV, has (+1/0) shallow, about 0.15 eV from the conduction-band bottom by a hydrogen-like model.", "These further numbers aren't settled. By DD-RSH-CAM's own states, at +1, 0 and −1, (+1/0) lies 0.32 eV below the conduction-band bottom. The energy of so spread an electron depends on the cell. At its one k-point, the perfect crystal's lowest empty level lies 0.62 eV above the conduction-band bottom, and the electron gains up to 0.30 eV by exchange with itself."]}, "run_times": {"this_property": ["Our DFT code, r²SCAN DFPT permittivity and Born charges with their ground state (6 atoms, 500 k-points, further k-points of its own for the field's response): 36 s on 16 vCPUs (AMD EPYC).", "Our DFT code, RPA@r²SCAN dielectric matrix at one q-point with its ground state (6 atoms, 4 k-points, 966 empty bands, 150 eV screening cutoff): 7 s on 16 vCPUs (AMD EPYC).", "Our DFT code, DD-RSH-CAM single point (6 atoms, 128 k-points): 19 s on 16 vCPUs (AMD EPYC).", "Our DFT code, r²SCAN single point (6 atoms, 5×5×5 k-mesh): 7 s on 4 vCPUs (Intel Xeon).", "Our DFT code, HSE06 single point (6 atoms, 128 k-points): 10 s on 16 vCPUs (AMD EPYC).", "Our DFT code, r²SCAN single point with band energies (6 atoms, 256 k-points, bands at 4 k-points): 9 s on 4 vCPUs (Intel Xeon).", "Our DFT code, r²SCAN DFPT permittivity and Born charges with their ground state (6 atoms, 5×5×5 k-mesh): 2.3 min on 4 vCPUs (Intel Xeon).", "Our DFT code, r²SCAN DFPT Γ-point phonons with their ground state (6 atoms, 5×5×5 k-mesh): 10 min on 4 vCPUs (Intel Xeon).", "pydefect, finite-size charge corrections, 9 runs: 2 to 3 s each on 4 vCPUs (Intel Xeon), summing to 19 s.", "Its runs, timed or not, include those on the perfect crystal, and the semilocal search for the defect's structures."]}}